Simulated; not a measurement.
{"material": "amorphous SiO₂/largely crystalline HfO₂ with an oxide layer of 75% Mo and 25% Te", "family": "dipole layers between amorphous silica and largely crystalline hafnia", "design": {"dopant": "Te", "codopant": "Mo", "share": 75}, "added_cations_1e14_per_cm2": {"Mo": 5.44, "Te": 1.81}, "method": "Learned potentials made this structure. NEP89 quenched the two films, and PET-MAD relaxed them, and then, with every mass set to 25 u, melted the middle of the stack at 5000 K, held it at 3200 K for 4.5 ps, cooled it to 1400 K in 9 ps and then to 100 K, and relaxed it. r²SCAN at 500 eV (PAW, Γ point, dipole correction) then relaxed it for up to 12 steps, towards 0.12 eV/Å. Atoms tagged 0 stayed where the potentials put them, and those tagged 2 moved as one body. The undoped stacks' and crystalline oxides' values were calculated beforehand in the DFT code, with the same PAW files. A threshold shift is the vacuum step of a blank, which is the same stack with a layer of HfO₂, less this stack's.", "check_against_measurements": "This method missed its check: for six elements, differences between mean shifts were 0.32 V off, where 0.25 was allowed and predicting no change gives 0.44. That supports a large change's direction, and not its size. The other quantities are unchecked. No measured shift was compared for Mo. No measured shift was compared for Te.", "limits": "There is no silicon channel, gate metal or fixed charge, and the layer was put at the interface by hand. The potentials have no explicit long-range electrostatics. PET-MAD's energies favour large dipoles more than r²SCAN's do, so it probably exaggerates differences between layers. The slab's free faces can set its gap. The melt's height is fixed by an assumed volume for each oxide, which the added thickness mostly repeats.", "note": "This is one small glass. Its step scatters from glass to glass by 0.6 to 1.2 V, depending on the layer, so only the mean of many is a prediction. A state's shares are as the DFT code divides it among the atoms, and another division would give other shares.", "zero_of_the_shifts": "The blank only adds HfO₂ to HfO₂, which should shift nothing, yet its vacuum step lies 0.26 ± 0.05 V from that of the stack with no layer, for an unknown cause. So the zero of these shifts is unsure by about that much, and those from the blank were mostly more negative than the measured ones.", "threshold_shift_of_all_cells_V": {"mean": -0.479, "standard_error": 0.072, "cells": 123, "mean_from_the_stack_with_no_layer": -0.195}, "r2SCAN": {"vacuum_step_hafnia_less_silica_eV": -0.473, "slab_gap_eV": 2.302, "highest_filled_state_shares": {"O": 0.95, "Si": 0.0, "Hf": 0.04, "Mo": 0.0, "Te": 0.0}, "lowest_empty_state_shares": {"O": 0.38, "Si": 0.0, "Hf": 0.06, "Mo": 0.57, "Te": 0.0}, "threshold_shift_V": -1.02, "largest_force_left_eV_per_angstrom": 0.11, "dopants": {"Mo": {"effective_coordination_number": 4.01, "oxygen_bond_angstrom": 1.789, "share_of_its_oxygens_on_Si": 0.11, "share_of_its_oxygens_on_Hf": 0.67}, "Te": {"effective_coordination_number": 2.95, "oxygen_bond_angstrom": 1.87, "share_of_its_oxygens_on_Si": 0.0, "share_of_its_oxygens_on_Hf": 0.8}}, "Si_O_Si_bridges": 44, "oxygens_on_one_Si": 8, "O_O_bonds": 0}, "HSE06_on_that_structure": {"vacuum_step_hafnia_less_silica_eV": -0.502, "slab_gap_eV": 3.329}, "structure_from_the_learned_potentials": {"cell_angstrom": [10.5, 10.5, 31.0], "elements": "O Si Si O O Si Si O O Si O O Si O O O O O Si O O O O O O O O O Si O O Si O O O Si Si O O O Si O O O Si O O Si O O Si Si Si O Si O O O O Si O O Si Si Si O Si Si O O O O Hf Hf O Hf Hf O O O Hf Hf O O O O O O O O O O Hf O O O Hf Hf Hf O O O O O O Hf O Hf O O O O O O O O O Hf Hf Hf O O O Hf O O O Hf O O Hf Hf Hf O O Hf O O Hf O O Hf O Hf O Mo Mo O O O O Te O O O O Mo Mo Te Mo O O O O O O O Mo O O O O O O", "tags": "100010111110100100110000101010101110111100001000010111000110101000100110121112112212122212122221121221112221121211222221211111121211212222111122111111111111111111111111111111", "positions_angstrom": [[10.216, 0.068, 10.159], [2.773, 7.508, 6.276], [5.548, 6.995, 7.08], [3.584, 1.217, 8.021], [2.592, 1.48, 10.426], [3.217, 6.475, 8.787], [10.385, 5.054, 10.784], [9.896, 9.582, 17.527], [4.343, 10.072, 10.147], [4.55, 9.765, 11.757], [8.274, 2.531, 9.391], [2.497, 7.604, 7.876], [2.372, 1.314, 12.031], [8.548, 8.969, 6.118], [0.393, 4.509, 6.855], [10.346, 8.971, 12.332], [6.854, 7.806, 7.592], [10.115, 5.268, 9.218], [3.922, 1.06, 9.583], [8.495, 7.472, 16.356], [9.142, 8.653, 8.689], [6.147, 5.694, 6.319], [2.276, 0.732, 5.889], [8.913, 0.657, 7.656], [1.367, 4.42, 11.009], [10.33, 0.14, 5.511], [0.819, 0.973, 12.354], [8.212, 4.478, 7.562], [10.161, 10.478, 11.795], [4.796, 1.503, 5.739], [9.204, 4.089, 11.345], [2.027, 4.667, 6.809], [2.91, 6.516, 10.369], [8.677, 0.297, 12.33], [5.156, 2.066, 9.959], [0.05, 9.358, 9.109], [5.345, 3.669, 9.738], [2.835, 2.684, 12.762], [6.0, 10.44, 12.166], [3.37, 0.118, 12.519], [6.69, 4.342, 7.019], [7.545, 0.778, 5.395], [4.416, 7.71, 6.124], [2.776, 3.269, 6.399], [7.306, 0.654, 11.556], [5.593, 3.934, 8.162], [2.401, 5.958, 5.841], [9.656, 5.201, 7.67], [9.346, 6.672, 7.06], [7.274, 2.257, 11.797], [8.824, 0.057, 6.124], [2.849, 5.066, 11.132], [0.744, 7.818, 11.638], [0.918, 8.336, 10.076], [1.202, 10.078, 6.216], [2.55, 5.073, 8.297], [4.798, 6.534, 8.441], [10.338, 6.456, 11.579], [4.012, 4.244, 10.401], [6.364, 1.635, 6.152], [6.649, 4.314, 10.47], [6.475, 1.238, 7.734], [7.904, 3.328, 10.769], [3.366, 1.736, 6.506], [7.773, 1.135, 8.718], [0.888, 9.844, 7.807], [3.955, 4.062, 18.494], [8.456, 7.984, 7.384], [6.737, 3.186, 5.907], [4.557, 8.283, 12.359], [7.399, 0.205, 9.987], [1.851, 8.677, 5.623], [4.529, 3.575, 21.344], [4.583, 2.175, 25.179], [7.294, 8.518, 13.982], [3.046, 0.539, 20.245], [1.188, 7.844, 21.544], [2.832, 1.026, 25.603], [3.113, 7.293, 21.515], [7.667, 3.116, 15.819], [2.829, 10.092, 24.076], [6.335, 10.09, 24.074], [7.121, 5.697, 14.61], [4.582, 3.428, 23.597], [9.435, 10.138, 21.88], [6.334, 8.718, 25.544], [9.832, 8.717, 25.555], [8.093, 8.68, 23.592], [3.12, 9.976, 21.976], [2.83, 6.279, 25.604], [6.314, 4.368, 21.934], [4.582, 0.703, 23.788], [9.83, 4.837, 24.08], [8.082, 5.955, 23.784], [6.333, 1.026, 25.602], [8.172, 2.671, 18.52], [8.026, 8.448, 21.369], [4.582, 7.425, 25.176], [7.847, 8.665, 17.878], [1.074, 8.679, 23.592], [8.084, 3.43, 23.595], [1.135, 9.663, 20.535], [6.764, 5.247, 17.481], [6.375, 9.805, 21.964], [1.081, 0.706, 23.787], [2.829, 4.838, 24.082], [4.581, 5.952, 23.789], [8.169, 3.6, 21.463], [4.686, 1.568, 21.077], [6.334, 3.467, 25.55], [1.611, 1.744, 21.091], [8.084, 0.706, 23.784], [1.386, 10.294, 15.79], [9.718, 7.568, 21.754], [1.081, 3.428, 23.6], [2.828, 8.718, 25.544], [6.332, 6.277, 25.603], [8.084, 2.173, 25.178], [6.332, 4.839, 24.079], [6.038, 4.421, 15.91], [4.583, 8.678, 23.592], [6.328, 7.293, 21.095], [4.947, 4.829, 19.619], [4.635, 8.486, 21.532], [8.144, 4.928, 19.954], [3.334, 2.978, 19.522], [9.805, 4.718, 22.032], [8.084, 7.425, 25.175], [6.189, 7.746, 18.256], [9.828, 3.465, 25.554], [0.968, 3.832, 21.294], [9.974, 5.703, 19.224], [1.079, 7.426, 25.177], [2.84, 4.419, 21.933], [9.829, 6.274, 25.605], [9.832, 10.087, 24.078], [9.832, 1.022, 25.605], [1.08, 5.954, 23.789], [6.595, 6.116, 19.273], [4.664, 9.772, 19.918], [2.009, 0.474, 18.389], [3.554, 7.165, 13.764], [2.832, 3.468, 25.555], [1.081, 2.172, 25.182], [9.901, 0.907, 19.289], [6.247, 0.572, 20.155], [3.54, 3.786, 14.143], [10.284, 1.91, 16.713], [1.961, 7.616, 12.661], [0.971, 6.103, 20.485], [7.6, 9.787, 19.703], [5.956, 9.634, 14.882], [3.027, 8.071, 17.986], [4.701, 3.582, 17.178], [2.872, 5.205, 17.958], [3.262, 5.287, 12.694], [8.931, 3.135, 17.098], [2.223, 6.784, 17.259], [8.394, 7.033, 14.568], [0.644, 0.292, 17.219], [0.178, 3.847, 19.514], [9.578, 4.765, 17.274], [4.42, 5.39, 14.79], [7.246, 1.836, 20.941], [9.809, 2.271, 21.644], [2.337, 3.593, 15.3], [5.94, 1.179, 18.618], [10.475, 0.726, 20.862], [0.54, 6.869, 17.796], [2.298, 6.96, 15.469], [8.533, 7.337, 19.343], [4.975, 2.881, 14.574], [4.693, 8.276, 15.136], [6.869, 9.839, 16.488]]}, "structure_after_r2SCAN": {"cell_angstrom": [10.5, 10.5, 31.0], "elements": "O Si Si O O Si Si O O Si O O Si O O O O O Si O O O O O O O O O Si O O Si O O O Si Si O O O Si O O O Si O O Si O O Si Si Si O Si O O O O Si O O Si Si Si O Si Si O O O O Hf Hf O Hf Hf O O O Hf Hf O O O O O O O O O O Hf O O O Hf Hf Hf O O O O O O Hf O Hf O O O O O O O O O Hf Hf Hf O O O Hf O O O Hf O O Hf Hf Hf O O Hf O O Hf O O Hf O Hf O Mo Mo O O O O Te O O O O Mo Mo Te Mo O O O O O O O Mo O O O O O O", "tags": "100010111110100100110000101010101110111100001000010111000110101000100110121112112212122212122221121221112221121211222221211111121211212222111122111111111111111111111111111111", "positions_angstrom": [[10.223, 0.076, 10.148], [2.773, 7.508, 6.276], [5.548, 6.995, 7.08], [3.584, 1.217, 8.021], [2.586, 1.517, 10.424], [3.217, 6.475, 8.787], [10.384, 5.062, 10.784], [9.877, 9.742, 17.435], [4.32, 10.089, 10.132], [4.537, 9.796, 11.741], [8.274, 2.531, 9.389], [2.497, 7.604, 7.876], [2.362, 1.348, 12.03], [8.548, 8.969, 6.118], [0.393, 4.509, 6.855], [10.343, 8.985, 12.313], [6.854, 7.806, 7.592], [10.115, 5.268, 9.218], [3.911, 1.082, 9.586], [8.472, 7.617, 16.289], [9.142, 8.653, 8.689], [6.147, 5.694, 6.319], [2.276, 0.732, 5.889], [8.913, 0.657, 7.656], [1.367, 4.432, 11.002], [10.33, 0.14, 5.511], [0.81, 0.998, 12.342], [8.212, 4.478, 7.562], [10.161, 10.494, 11.784], [4.796, 1.503, 5.739], [9.209, 4.091, 11.343], [2.027, 4.667, 6.809], [2.909, 6.524, 10.362], [8.676, 0.306, 12.315], [5.152, 2.078, 9.96], [0.05, 9.358, 9.109], [5.346, 3.679, 9.741], [2.818, 2.713, 12.764], [5.98, 10.485, 12.144], [3.361, 0.149, 12.508], [6.69, 4.342, 7.019], [7.545, 0.778, 5.395], [4.416, 7.71, 6.124], [2.776, 3.269, 6.399], [7.305, 0.666, 11.549], [5.593, 3.934, 8.162], [2.401, 5.958, 5.841], [9.656, 5.201, 7.67], [9.346, 6.672, 7.06], [7.279, 2.268, 11.792], [8.824, 0.057, 6.124], [2.847, 5.079, 11.129], [0.742, 7.829, 11.623], [0.918, 8.335, 10.06], [1.202, 10.078, 6.216], [2.55, 5.073, 8.297], [4.798, 6.534, 8.441], [10.332, 6.468, 11.57], [4.017, 4.261, 10.402], [6.364, 1.635, 6.152], [6.656, 4.321, 10.462], [6.475, 1.238, 7.734], [7.908, 3.335, 10.765], [3.366, 1.736, 6.506], [7.773, 1.135, 8.718], [0.888, 9.844, 7.807], [3.926, 4.265, 18.421], [8.456, 7.984, 7.384], [6.737, 3.186, 5.907], [4.556, 8.319, 12.343], [7.4, 0.206, 9.983], [1.851, 8.677, 5.623], [4.494, 3.759, 21.258], [4.546, 2.355, 25.081], [7.232, 8.698, 13.972], [3.005, 0.715, 20.136], [1.16, 8.038, 21.446], [2.795, 1.206, 25.505], [3.082, 7.478, 21.422], [7.673, 3.286, 15.692], [2.793, 10.272, 23.978], [6.298, 10.271, 23.976], [7.064, 5.88, 14.536], [4.545, 3.608, 23.499], [9.382, 10.332, 21.78], [6.298, 8.898, 25.446], [9.796, 8.897, 25.457], [8.056, 8.86, 23.494], [3.075, 10.159, 21.872], [2.793, 6.459, 25.506], [6.28, 4.552, 21.834], [4.546, 0.883, 23.69], [9.793, 5.017, 23.982], [8.045, 6.136, 23.686], [6.296, 1.206, 25.504], [8.145, 2.846, 18.395], [7.99, 8.637, 21.278], [4.545, 7.605, 25.078], [7.82, 8.844, 17.806], [1.037, 8.859, 23.494], [8.048, 3.61, 23.497], [1.092, 9.846, 20.425], [6.758, 5.416, 17.403], [6.332, 10.004, 21.862], [1.044, 0.886, 23.689], [2.792, 5.019, 23.984], [4.544, 6.133, 23.691], [8.135, 3.78, 21.375], [4.645, 1.753, 20.966], [6.297, 3.647, 25.452], [1.575, 1.912, 20.984], [8.047, 0.886, 23.686], [1.36, 10.444, 15.691], [9.69, 7.778, 21.657], [1.044, 3.608, 23.502], [2.791, 8.898, 25.446], [6.295, 6.458, 25.504], [8.047, 2.353, 25.079], [6.295, 5.02, 23.981], [6.047, 4.563, 15.861], [4.546, 8.858, 23.494], [6.286, 7.484, 21.006], [4.924, 5.018, 19.541], [4.594, 8.675, 21.437], [8.115, 5.091, 19.855], [3.273, 3.198, 19.443], [9.777, 4.901, 21.925], [8.047, 7.605, 25.077], [6.167, 7.911, 18.163], [9.791, 3.645, 25.456], [0.945, 3.991, 21.202], [9.944, 5.874, 19.145], [1.042, 7.606, 25.078], [2.81, 4.601, 21.844], [9.792, 6.454, 25.506], [9.796, 10.267, 23.979], [9.795, 1.202, 25.507], [1.043, 6.134, 23.69], [6.573, 6.294, 19.207], [4.624, 9.957, 19.813], [1.979, 0.671, 18.278], [3.553, 7.204, 13.758], [2.795, 3.648, 25.457], [1.044, 2.352, 25.084], [9.854, 1.07, 19.182], [6.206, 0.757, 20.057], [3.531, 3.829, 14.13], [10.27, 2.069, 16.59], [1.971, 7.64, 12.617], [0.941, 6.312, 20.376], [7.556, 9.964, 19.608], [5.865, 9.756, 14.872], [2.962, 8.308, 17.857], [4.691, 3.757, 17.128], [2.881, 5.434, 17.872], [3.248, 5.315, 12.684], [8.925, 3.307, 16.987], [2.179, 6.983, 17.179], [8.335, 7.21, 14.507], [0.614, 0.46, 17.113], [0.155, 4.026, 19.422], [9.565, 4.936, 17.177], [4.394, 5.474, 14.759], [7.21, 2.029, 20.827], [9.781, 2.458, 21.541], [2.347, 3.651, 15.308], [5.912, 1.356, 18.516], [10.428, 0.904, 20.76], [0.502, 7.052, 17.715], [2.244, 7.103, 15.382], [8.496, 7.507, 19.26], [4.979, 2.961, 14.563], [4.69, 8.332, 15.126], [6.821, 10.003, 16.432]]}, "run_times": ["melt and quench of 2 cells with the learned potential PET-MAD, 64 runs (174 atoms): 2,649 to 7,517 s each on 4 vCPUs (AMD EPYC, Intel Xeon).", "r²SCAN relaxation, 128 runs (174 atoms): 119 to 996 s each on 16 vCPUs (AMD EPYC, Intel Xeon).", "HSE06 single point, 4 runs (174 atoms): 611 to 1,104 s each on 16 vCPUs (AMD EPYC, Intel Xeon)."]}